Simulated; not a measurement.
{"material": "amorphous W₅₀B₄₀N₁₀", "nominal_atomic_percent": {"B": 40.0, "N": 10.0, "W": 50.0}, "how_its_cells_were_made": "The learned potential PET-MAD-S 1.6 cooled 6 melts of about 100 atoms (starting temperature 4100 to 4500 K) at 110 to 120 K/ps, with its pressure corrected to DFT's, to 45% of their starting temperature, and then to 300 K in a few ps. VASP, in r²SCAN at one k-point, without spin, then relaxed each glass's atoms and volume at 0 K. Springs keep nitrogen atoms from pairing while a cell is hot, so a real melt might lose that nitrogen as gas. So fast a quench leaves more disorder than a real glass has, and the composition may really crystallise or unmix.", "cell": "Number 3 of 6. One cell's values scatter about the glass's.", "atoms_in_the_cell": {"B": 40, "N": 10, "W": 50}, "structure": {"method": "A learned potential's quench, relaxed in r²SCAN by VASP.", "cubic_cell_side_angstrom": 10.42, "positions_angstrom": {"B": [[9.83, 6.73, 1.1], [5.43, 0.19, 4.58], [5.93, 1.27, 1.73], [2.13, 3.63, 9.42], [9.67, 0.7, 1.83], [8.17, 8.23, 7.33], [2.35, 2.18, 6.79], [7.76, 7.01, 6.06], [8.32, 6.71, 0.23], [0.08, 5.28, 1.64], [8.3, 4.25, 4.25], [5.37, 9.2, 9.14], [6.1, 7.56, 2.37], [2.39, 3.39, 0.73], [2.23, 4.99, 0.16], [6.07, 2.63, 0.48], [6.89, 7.16, 0.94], [8.77, 8.77, 3.63], [2.99, 0.96, 0.88], [0.66, 5.95, 7.48], [6.07, 4.75, 8.43], [8.37, 7.31, 4.37], [5.56, 1.62, 3.53], [3.59, 6.02, 0.47], [6.71, 4.88, 3.9], [10.06, 0.52, 6.05], [4.91, 4.03, 7.28], [5.72, 8.95, 3.38], [0.88, 2.73, 10.36], [3.98, 6.1, 3.71], [0.91, 7.08, 8.8], [8.57, 0.57, 5.25], [1.38, 5.95, 4.58], [9.75, 7.31, 9.81], [2.43, 3.41, 3.78], [10.13, 4.6, 7.37], [2.38, 0.22, 4.19], [2.6, 7.15, 4.1], [3.64, 9.7, 0.7], [2.96, 1.8, 3.72]], "N": [[8.66, 4.17, 9.64], [3.41, 1.24, 7.05], [6.45, 1.38, 7.57], [2.67, 8.66, 0.42], [3.11, 8.97, 6.79], [5.38, 3.27, 6.1], [4.26, 6.9, 7.88], [3.54, 4.5, 7.15], [8.99, 2.11, 7.91], [1.54, 10.1, 8.65]], "W": [[7.5, 0.14, 3.05], [1.48, 7.06, 0.58], [6.0, 9.28, 1.01], [1.34, 9.85, 1.57], [5.92, 7.82, 7.28], [4.06, 2.71, 1.98], [5.05, 0.03, 7.21], [0.19, 4.32, 3.61], [6.97, 4.78, 0.2], [9.09, 2.17, 3.58], [3.78, 7.78, 2.09], [0.25, 7.35, 3.23], [9.68, 8.69, 5.75], [10.36, 8.93, 8.31], [0.05, 10.24, 3.8], [7.82, 0.97, 0.46], [5.31, 5.48, 2.07], [4.84, 0.9, 10.15], [7.31, 2.74, 8.86], [3.9, 6.1, 5.87], [1.7, 10.37, 6.38], [0.53, 2.67, 8.03], [2.72, 5.77, 8.52], [2.6, 1.35, 8.91], [7.05, 9.21, 5.32], [10.4, 0.64, 10.09], [2.44, 5.16, 2.38], [6.89, 4.78, 6.2], [9.66, 5.83, 5.57], [3.95, 8.88, 4.95], [5.28, 6.83, 9.72], [4.67, 3.98, 4.3], [8.21, 0.23, 7.56], [1.05, 2.07, 4.97], [8.26, 5.92, 2.51], [4.37, 4.0, 10.0], [1.73, 4.38, 6.16], [4.1, 0.1, 2.74], [9.34, 3.13, 0.95], [6.0, 6.89, 4.44], [9.07, 3.15, 6.12], [6.93, 3.16, 2.55], [8.08, 5.97, 8.37], [1.57, 7.51, 6.24], [7.68, 8.61, 9.44], [0.15, 4.97, 9.59], [9.09, 8.85, 1.4], [3.03, 8.43, 8.71], [6.64, 1.8, 5.51], [1.27, 2.0, 2.08]]}}, "density": {"method": "The volume that VASP's r²SCAN gave after the learned potential's quench.", "known_error": "Against 31 measured amorphous metals it was 3% high on average, and its root-mean-square error in a change was 9%.", "g_per_cm3": 14.3}, "resistivity": {"method": "Calculated by the Kubo–Greenwood formula, in r²SCAN without spin, by our plane-wave PAW DFT code, at 500 eV on a shifted 3×3×3 mesh. The formula's delta function is broadened to a half-width of 0.1 eV at 1/e of its height. The conductivity is averaged over the axes. The structure is VASP's relaxed one, with no thermal motion, so the temperature enters only by the Fermi function. Spin–orbit coupling, localisation beyond the cell, and a real sample's impurities, voids and surfaces are left out.", "known_error": "It narrowly missed our bar on 93 measured amorphous metals with under 40% of Mn, Fe and Co. It was about 10% low on average, and the root-mean-square error of the logarithm was 26% (32% among films), against 53% for one constant. By a split made afterwards, the 71 that are based on transition metals give 21% against 28%, with 83% of clearly different pairs in the right order, where our bar is 85%. All ten that measure over 300 µΩ cm came out at 0.4 to 0.7 of that. Only one of the 93 held nitrogen, and none was a boride or phosphide of an early transition metal.", "cautions": ["Some of these results are doubtful; see the notes after them."], "at_300_k_microohm_cm": 193.0, "at_other_broadenings_microohm_cm": {"0.05 eV": 210.0, "0.2 eV": 180.0, "0.4 eV": 174.0}, "notes_on_the_results": {"cautions": ["In this cell, the program found no broadening at which the conductivity is level at 300 K.", "Among the checked alloys that were calculated at 100 to 200 µΩ cm, one constant did as well as this method (22%), so a small difference from another such alloy may not be real."]}}, "density_of_states": {"method": "Our sums over the same levels, in r²SCAN without spin, by our plane-wave PAW DFT code, each broadened by exp(−x²/s²) with s = 0.15 eV, and counting both spins.", "known_error": "It wasn't checked against measurements. A measured Sommerfeld coefficient is larger than the bare one, by the electrons' coupling to vibrations and spins.", "at_the_fermi_level_per_ev_and_atom": 0.36}, "run_times": ["r²SCAN ground state and Kubo–Greenwood sums in our DFT code (100 atoms): 100 s on 16 vCPUs (AMD EPYC)."]}